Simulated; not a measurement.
{"formula": "Cs8Au3Br4Cl", "space_group": "R-3m", "property": "Mössbauer parameters", "of": {"nucleus": "197Au"}, "method": {"name": "r²SCAN+rVV10", "program": "dft", "known_error": "Those of linear gold(I) were 11 to 38% too small, and those of square-planar gold(III) up to 1.9 mm/s off, most of all where the measured one is near zero."}, "notes": ["Spin–orbit coupling is left out, which can move the gradients at and beside Au. In our tests it moved some heavy elements' by next to nothing, and Bi's in Bi₂Se₃ by over half.", "Where the asymmetry is near 1, the signs and Vzz's axis say little.", "The line was fitted to shifts from −1.47 to +2.45 mm/s, so one outside that range may be further off.", "The remaining notes are on the crystal's structure and ground state.", "In our tests on compounds of Rh, Ir, Pd, Pt or Au with oxygen or a halogen, the gap in r²SCAN+rVV10 was typically 30 to 50% narrower than HSE06's, which may itself be too wide."], "structure": {"cell": {"a": 10.102, "c": 24.875}, "sites": [["Cs", "6c", 0, 0, 0.2498], ["Cs", "18h", 0.1642, 0.8358, 0.5816], ["Au", "9d", 0.5, 0, 0.5], ["Br", "3a", 0, 0, 0], ["Br", "9e", 0.5, 0, 0], ["Cl", "3b", 0, 0, 0.5]], "relaxed_in": "r²SCAN+rVV10", "starting_structure": "a calculated one from the Alexandria database"}, "values": {"sites": {"Au": {"isomer_shift_mm_per_s": null, "quadrupole_splitting_mm_per_s": -0.05, "Vzz_1e21_V_per_m2": -0.42, "asymmetry": 0.84, "Vzz_axis": "at 47° to its shortest bond (to Cs)"}}}, "ground_state": {"method": "r²SCAN+rVV10", "program": "dft", "energy_above_hull_meV_per_atom": 70, "magnetic_order": "none"}, "notes_on_the_results": {"notes": ["The parameters are for atoms at rest. Velocities are for the γ ray of 77.3 keV. The splitting has the sign of eQVzz, for the ground level's tabulated quadrupole moment Q of +547 mb (Stone, IAEA, INDC(NDS)-0833, 2021).", "At Au the isomer shift comes out as +8.86 mm/s.", "By Löwdin's projections in the DFT code, Au's d orbitals hold 9.83 electrons, and dxy + dx²−y² − (dxz + dyz)/2 − dz² is 0.00, with z along the axis of Vzz. These counts move charge from anions to cations, so they compare only between sites with like neighbours, and to about 0.03 electron. A positive imbalance makes Vzz more positive, but uneven p orbitals, which aren't counted, often outweigh it.", "The isomer shift is against a source in Pt, from the density at the nucleus by a straight line that is fitted to the measured shifts of 12 sites. It misses those by nearly a fifth of their range, so the shift isn't given as a value."]}, "run_times": {"this_property": ["r²SCAN+rVV10 single point with electric field gradients (16 atoms, 4×4×4 k-mesh): 48 s on 4 vCPUs (Intel Xeon).", "r²SCAN+rVV10 single point (16 atoms, 4×4×4 k-mesh): 20 s on 16 vCPUs (Intel Xeon).", "Together these used 8.5 vCPU-minutes."]}}